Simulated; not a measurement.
{"formula": "BaTiO3", "space_group": "R3m", "property": "core-level shift in X-ray photoemission", "of": {"line": "O 1s", "reference": "IrO₂, in space group 136"}, "method": {"name": "r²SCAN without spin–orbit coupling, with a core electron taken out of one atom in a supercell of 80 atoms, and the valence electrons relaxed (ΔSCF). Our own script subtracts the reference crystal's result", "program": "VASP 6.6.1, with our DFT code and pydefect 0.10.1 for a charged supercell's images", "known_error": "In our tests on 16 lines of oxides with a gap, 11 shifts were 0.4 to 1.5 eV above the measured ones, by 1.1 on average, and the others, which were Ti's and those of the narrow-gap Bi₂O₂Se, were up to 0.8 below them."}, "notes": ["The hole leaves the supercell charged. The screening part includes a correction of +0.39 eV for its periodic images, with the electrons' permittivity of 4.9 to 5.4 that our DFT code gives in r²SCAN.", "Counted from the valence band's top, as the known error's measurements of such crystals are too, a shift tells as much of that top as of the atom's charge. Counted from the Fermi level, as most spectra are, the line would lie higher by up to that top's real distance from the conduction band. The top is r²SCAN's, whose error differs between kinds of state, so a small shift between two crystals with unlike tops may be the functional's.", "A positive shift is a higher binding energy than the reference's. The initial-state part is from the level's depth in the ground state, and the screening part is positive where the hole is screened less well than in the reference. Satellites, vibrations and surfaces are left out.", "The level's depth is from the crystal's own cell, and the screening part from two runs of the supercell with the same settings, with the hole and without. There the hole's atom is a species of its own, and the others may have softer PAW files.", "The reference was calculated at its measured structure.", "The remaining notes are on the crystal's structure and ground state.", "The gap in r²SCAN is typically 20 to 30% too narrow, by our tests."], "structure": {"cell": {"a": 5.68, "c": 6.994}, "sites": [["Ba", "3a", 0, 0, 0], ["Ti", "3a", 0, 0, 0.4865], ["O", "9b", 0.1635, 0.8365, 0.3496]], "relaxed_in": "r²SCAN", "starting_structure": "a measured one from the Crystallography Open Database"}, "values": {"binding_energy_from_the_valence_band_top_eV": 527.58, "binding_energy_shift_eV": -2.42, "initial_state_part_eV": -3.53, "screening_part_eV": 1.11, "counted_from": "the valence band's top", "reference_counted_from": "the Fermi level"}, "ground_state": {"method": "r²SCAN", "program": "our DFT code", "energy_above_hull_meV_per_atom": 0, "magnetic_order": "none"}, "run_times": {"this_property": ["Our DFT code, r²SCAN DFPT permittivity and Born charges with their ground state (5 atoms, 250 k-points, 250-point k-mesh for the density and further k-points of its own for the field's response): 8 s on 4 vCPUs (AMD EPYC).", "pydefect, image-charge correction: 2 s on 4 vCPUs (AMD EPYC).", "Its runs, timed or not, include those on its reference."]}}